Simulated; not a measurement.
{"formula": "MgAu7Al2", "space_group": "I4/mmm", "property": "electric field gradients and quadrupole couplings", "method": {"name": "r²SCAN", "program": "dft", "known_error": "These runs use's own PAW data, which differ from the ground state's."}, "notes": ["The gradients are for atoms at rest. Vzz is the tensor's principal value of largest size. A coupling is the size of eQVzz/h, for the isotope's tabulated quadrupole moment Q (Stone, IAEA, INDC(NDS)-0833, 2021). A site's number counts its element's sites in the structure's order.", "Spin–orbit coupling is left out, which can move the gradients at and beside Au. In our tests it moved some heavy elements' by next to nothing, and Bi's in Bi₂Se₃ by over half."], "caution": "Some of these results are doubtful; see the notes after them.", "values": {"sites": {"Mg": {"Vzz_1e21_V_per_m2": 0.05, "asymmetry": 0.0, "isotope": "25Mg", "quadrupole_coupling_size_MHz": 0.231, "highest_NQR_line_MHz": 0.069}, "Au1": {"Vzz_1e21_V_per_m2": -5.33, "asymmetry": 0.0, "Vzz_axis": "along c", "isotope": "197Au", "quadrupole_coupling_size_MHz": 70.5, "highest_NQR_line_MHz": 35.2}, "Au2": {"Vzz_1e21_V_per_m2": -6.61, "asymmetry": 0.0, "Vzz_axis": "along c", "isotope": "197Au", "quadrupole_coupling_size_MHz": 87.4, "highest_NQR_line_MHz": 43.7}, "Au3": {"Vzz_1e21_V_per_m2": 10.9, "asymmetry": 0.31, "Vzz_axis": "at right angles to c", "isotope": "197Au", "quadrupole_coupling_size_MHz": 144, "highest_NQR_line_MHz": 73.1}, "Al": {"Vzz_1e21_V_per_m2": 0.79, "asymmetry": 0.0, "isotope": "27Al", "quadrupole_coupling_size_MHz": 2.8, "highest_NQR_line_MHz": 0.84}}}, "structure": {"cell": {"a": 4.297, "c": 19.446}, "sites": [["Mg", "2a", 0, 0, 0], ["Au", "2b", 0, 0, 0.5], ["Au", "4d", 0, 0.5, 0.25], ["Au", "8g", 0, 0.5, 0.0989], ["Al", "4e", 0, 0, 0.3268]], "relaxed_in": "r²SCAN", "starting_structure": "a calculated one from the Alexandria database"}, "ground_state": {"method": "r²SCAN", "program": "dft", "energy_above_hull_meV_per_atom": 8, "magnetic_order": "none"}, "notes_on_the_results": {"notes": ["By Löwdin's projections in the DFT code, Au1's d orbitals hold 9.75 electrons, and dxy + dx²−y² − (dxz + dyz)/2 − dz² is +0.03, with z along the axis of Vzz; Au2's d orbitals hold 9.65 electrons, and dxy + dx²−y² − (dxz + dyz)/2 − dz² is +0.01, with z along the axis of Vzz; Au3's d orbitals hold 9.72 electrons, and dxy + dx²−y² − (dxz + dyz)/2 − dz² is −0.08, with z along the axis of Vzz. These counts move charge from anions to cations, so they compare only between sites with like neighbours, and to about 0.03 electron. A positive imbalance makes Vzz more positive, but uneven p orbitals, which aren't counted, often outweigh it.", "The gradient at Au1, Au2 and Au3 is less sure than the known error says. Those of linear gold(I) were 11 to 38% too small, and those of square-planar gold(III) up to 1.9 mm/s off, most of all where the measured one is near zero.", "At Mg and Al, a coarser mesh of k-points may change the gradient by up to a quarter, or by 0.04 × 10²¹ V/m² where it is small."]}, "run_times": {"this_property": ["r²SCAN single point with electric field gradients (10 atoms, 2,352 k-points): 91 s on 4 vCPUs (Intel Xeon).", "r²SCAN single point with electric field gradients on a coarser k-mesh as a check (10 atoms, 1,125 k-points): 60 s on 4 vCPUs (Intel Xeon).", "r²SCAN single point (10 atoms, 512 k-points): 25 s on 4 vCPUs (AMD EPYC).", "Together these used 12 vCPU-minutes."]}}